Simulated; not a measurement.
{"property": "migration barrier of a dopant or an impurity", "host": "LaAlO3", "host_structure": "rhombohedral", "guest": "F", "defect": "interstitial F", "charge": 1, "unpaired_electrons": 0, "choice_of_charge": "A rough first look in r²SCAN tried the charges +1 and −1. This one was taken as the lowest of those over part of the gap. It needn't be the stable one at a given Fermi level.", "definition": "The highest point of the lowest path that was found on which the guest can travel without end in at least one direction, counted from the defect's lowest form (a form is a relaxed local minimum), at a fixed charge and spin. As for diffusion in equilibrium, the path needn't pass through that form, though a guest that starts there has to get out of it first. The guest may take a host atom's site while that atom stays beside it (within 3.3 Å for the lowest form, unless the path has a lower one, and about 4.7 Å on the way, or 0.3 Å more in the larger cell). It leaves out the energy to form the defect, and any trapping at others.", "method": "Plane-wave PAW DFT in our DFT code, on the host's r²SCAN lattice, with the supercell fixed and all atoms free. Forms were relaxed from many starts and joined by climbing-image elastic bands, in r²SCAN at 420 eV, in 80 sites with one mean-value k-point. The search then went on from its low forms and hops in 270 sites with the Γ point. In all it took 158 relaxations and 113 bands in r²SCAN. r²SCAN's barrier is from single points on the deciding structures, at 520 eV with one mean-value k-point. This spin's search had no spin polarisation, but single points showed that the saddle that is highest as a closed shell is lower once opposite spins may part. So the path's hops were relaxed again with spin polarisation and no net moment (broken symmetry), from the highest down, until the one that sets the barrier had been. Each kept its ends fixed, and began from the triplet's moments with those on one side reversed. Such a state mixes the singlet with higher spins, and the barrier has no spin projection. The HSE06 runs that are listed aren't used. A charged cell has a uniform background, and no correction, which would nearly cancel in a barrier. There is no zero-point, thermal, spin–orbit or added dispersion term.", "known_errors": "Against measured barriers of interstitials, r²SCAN missed 13 in covalent semiconductors, mostly silicon, by 0.11 eV on average (at worst 0.75 too low); 5 of H, Li and He in TiO₂, SnO₂ and In₂O₃ by 0.42 eV on average (at worst 1.15 too low); and 10 loosely measured ones, most in nitrides, by 0.43 eV on average (at worst 1.15 too low). HSE06 did about as well. None was of a halogen or in HfO₂, ZrO₂ or Al₂O₃, and a measured barrier can include trapping or be along a harder direction. The search can miss a lower form or path. A second one, with other random starts and twice the effort, moved 3 of 97 barriers by over 0.1 eV. VASP, on the same structures, came within 0.02 eV of 18 r²SCAN barriers of closed-shell defects in hosts with a gap, on average, and 0.11 at worst. None of those checks was of a broken-symmetry barrier, which needn't be nearer the truth than the closed shell's.", "doubts": ["Some of these results are doubtful; see the notes after them."], "migration_barrier_eV": {"r2SCAN": 2.0, "HSE06": null}, "r2SCAN_barrier_is_for_travel": "at least along [1 0 0], and perhaps in more directions, which were calculated only with closed shells", "why_null": {"HSE06": "HSE06 was run only as a closed shell, which in r²SCAN isn't the lowest electronic state at one or more of this path's saddles."}, "directions": null, "path": {"about": "Structures and energies here are r²SCAN's as relaxed, before the final single points, and energies count from form A. A letter stands for all of a form's copies by symmetry, and a hop may be taken either way. Up to five of the lowest forms are listed, with those on the path. Other atoms than those named may lie well off their sites. A hop with an expectation of S² was relaxed with spin polarisation, but for its ends, which keep the closed shell's structures, so that their energies are upper bounds. The forms and any other hops are closed shells. Apart from form A they may be too high for that reason, and so can't be ranked against the spin-polarised hops. Those that are likeliest to be are null. The record's other entries that were calculated only with closed shells, such as its directions, are null.", "forms": {"A": {"r2SCAN_energy_eV": 0.0, "is": "F 0.4 Å from a site of O, with a displaced O atom 2.2 Å from it. Nearest to the guest are 1 Al at 1.89 Å, 1 Al at 2.15 Å and 1 O at 2.18 Å."}, "B": {"r2SCAN_energy_eV": 0.01, "is": "F on a site of O, with a displaced O atom 2.2 Å from it. Nearest to the guest are 1 Al at 1.91 Å, 1 Al at 2.15 Å and 1 O at 2.20 Å."}, "C": {"r2SCAN_energy_eV": 0.06, "is": "F on a site of O, with a displaced O atom 2.2 Å from it. Nearest to the guest are 1 Al at 1.90 Å, 1 Al at 2.16 Å and 1 O at 2.19 Å."}, "D": {"r2SCAN_energy_eV": 0.07, "is": "F 0.4 Å from a site of O, with a displaced O atom 2.2 Å from it. Nearest to the guest are 1 Al at 1.89 Å, 1 Al at 2.14 Å and 1 O at 2.18 Å."}, "E": {"r2SCAN_energy_eV": 0.08, "is": "F 0.3 Å from a site of O, with a displaced O atom 2.2 Å from it. Nearest to the guest are 1 Al at 1.92 Å, 1 Al at 2.16 Å and 1 O at 2.20 Å."}, "F": {"r2SCAN_energy_eV": 0.11, "is": "F on a site of O, with a displaced O atom 2.5 Å from it. Nearest to the guest are 2 Al at 1.97 to 2.11 Å."}, "G": {"r2SCAN_energy_eV": 0.12, "is": "F on a site of O, with a displaced O atom 3.0 Å from it. Nearest to the guest are 2 Al at 1.96 to 2.11 Å."}, "H": {"r2SCAN_energy_eV": 0.13, "is": "F on a site of O, with a displaced O atom 2.5 Å from it. Nearest to the guest are 2 Al at 1.93 to 2.13 Å."}, "I": {"r2SCAN_energy_eV": 0.15, "is": "F on a site of O, with a displaced O atom 3.1 Å from it. Nearest to the guest are 2 Al at 1.94 to 2.13 Å."}}, "hops": [{"hop": 1, "between": ["A", "B"], "largest_moves": "F by 2.1 Å, O by 1.8 Å and O by 1.8 Å", "r2SCAN_energies_along_it_eV": [0.0, 0.08, 0.67, 1.99, 1.97, 1.52, 0.28, 0.01], "is_the_highest": true, "its_moments_or_occupations_change_on_the_way": true, "expectation_of_S_squared_at_its_saddle": 0.81}, {"hop": 2, "between": ["B", "F"], "largest_moves": "O by 0.8 Å and O by 0.8 Å", "r2SCAN_energies_along_it_eV": [0.01, 0.04, 0.21, 0.12, 0.11]}, {"hop": 3, "between": ["F", "G"], "largest_moves": "O by 1.3 Å", "r2SCAN_energies_along_it_eV": [0.11, 0.24, 1.01, 0.3, 0.12]}, {"hop": 4, "between": ["G", "A"], "largest_moves": "O by 0.8 Å and O by 0.8 Å", "r2SCAN_energies_along_it_eV": [0.12, 0.13, 0.25, 0.04, 0.0]}, {"hop": 5, "between": ["D", "A"], "largest_moves": "O by 2.5 Å", "r2SCAN_energies_along_it_eV": null}, {"hop": 6, "between": ["D", "I"], "largest_moves": "O by 0.8 Å and O by 0.8 Å", "r2SCAN_energies_along_it_eV": [0.07, 0.09, 0.31, 0.17, 0.15]}, {"hop": 7, "between": ["I", "H"], "largest_moves": "O by 1.3 Å", "r2SCAN_energies_along_it_eV": [0.15, 0.22, 1.02, 0.32, 0.13]}, {"hop": 8, "between": ["H", "A"], "largest_moves": "O by 0.8 Å and O by 0.7 Å", "r2SCAN_energies_along_it_eV": [0.13, 0.18, 0.25, 0.05, 0.0]}], "a_sequence_of_hops_that_repeats": [1, 2, 3, 4, 5, 6, 7, 8], "at_the_highest_saddle": "Nearest to the guest are 1 Al at 1.82 Å and 2 O at 2.07 to 2.16 Å."}, "r2SCAN_as_relaxed_by_sites_in_the_supercell_eV": {"270": 1.99}, "structures": {"about": "The cells are the host's r²SCAN ones. The atoms are those within 4.5 Å of the guest, in Å from it, as r²SCAN relaxed them. The saddle needn't lie beside the lowest form.", "space_group": "R-3c (167)", "conventional_cell_ang": [[5.368, 0.0, 0.0], [-2.684, 4.649, 0.0], [0.0, 0.0, 13.11]], "supercell_ang": [[-8.052, -4.649, 13.11], [-8.052, 4.649, -13.11], [0.0, -9.297, -13.11]], "lowest_form": ["F 0.00 0.00 0.00", "Al 1.19 -0.71 1.29", "Al -1.53 1.01 -1.13", "O -2.16 0.07 0.30", "O 2.45 0.22 0.23", "La 1.16 -0.72 -2.14", "O 1.28 -2.22 0.16", "O -0.13 1.49 -2.11", "O 0.90 0.87 2.31", "O -0.26 -1.53 2.21", "La 1.16 2.47 0.15", "O -1.32 2.45 0.08", "O -1.75 -0.63 -2.07", "La -1.61 -2.34 0.14", "La -1.58 0.91 2.48", "O -0.21 -2.86 -1.98", "O -3.56 0.25 0.08", "O 2.50 1.77 -2.00", "O 2.47 -1.34 2.42", "O -2.86 1.83 -2.02", "Al 3.79 0.87 -0.94", "O -2.96 -1.32 2.40", "Al 1.10 -3.77 -0.95", "O -0.22 3.32 2.38", "Al 1.11 2.43 -3.14", "Al -1.59 -2.21 -3.13", "O 3.62 -0.68 -2.05", "Al 1.10 2.42 3.43", "Al -1.62 -2.21 3.41", "La 3.80 -2.23 0.14", "O -0.28 -1.32 -4.20", "Al -1.58 3.96 1.23", "O -0.27 -4.45 0.20", "O 2.47 -3.12 -2.08"], "highest_saddle": ["F 0.00 0.00 0.00", "Al 0.40 -0.99 1.47", "O -2.00 -0.31 0.42", "O 2.10 -0.15 0.44", "La 0.34 -0.96 -2.13", "La 0.30 2.36 0.25", "O 0.16 0.64 2.39", "O 0.50 -2.43 0.27", "O -1.04 1.29 -2.01", "Al -2.48 0.74 -0.97", "O 1.64 1.52 -1.84", "O -0.98 -1.81 2.38", "O -2.23 2.25 0.19", "Al 3.04 0.69 -0.90", "O -2.62 -0.85 -2.03", "O 1.67 -1.58 2.58", "La -2.42 0.70 2.50", "La -2.45 -2.58 0.23", "O 2.83 -0.87 -2.00", "Al 0.29 2.19 -3.02", "O -1.03 -3.07 -1.89", "O 3.19 2.25 0.21", "La 3.02 -2.48 0.22", "La 3.03 0.69 2.51", "O -4.00 0.07 0.18", "O 1.67 2.88 2.36", "Al 0.30 -3.98 -0.85", "O -1.02 3.09 2.46", "Al 0.31 2.20 3.51", "O 0.49 0.64 -4.13", "O 1.66 -3.31 -2.01", "O 0.12 3.76 -1.94", "O 4.39 -0.20 0.14"]}, "notes_on_the_results": {"doubts": ["With closed shells: r²SCAN's barrier changed by +0.34 eV from the smaller supercell to the larger, so it may not be converged in the cell's size.", "The path was chosen, and its forms were relaxed, as closed shells. Only its highest hops were then relaxed with spin polarisation, so another path could be lower."]}, "warnings_in_any_run_including_those_set_aside": {"cutoff_below_recommended": "The cutoff of 420 eV is below the recommended 500 eV.", "neb_end_point": "The last end point is at least 0.044 eV higher than another geometry on the same side of the energy maximum, so the barrier from this end point is underestimated.", "lost_moment": "An atom or the cell lost its initial magnetic moment.", "neb_electronic_states": "The barrier may be based on energies from two different electronic states.", "gap_may_close": "The band gap may be spurious or overestimated because this calculation uses exact exchange with too few k-points."}, "run_times": ["a first look at one charge, with several r²SCAN relaxations side by side, in our DFT code (81 atoms): 241 s on 16 vCPUs (Intel Xeon).", "a stretch of the search, which is many r²SCAN relaxations and elastic bands, in our DFT code, 4 runs (81 to 271 atoms): 2,382 to 6,447 s each on 16 vCPUs (AMD EPYC).", "r²SCAN single point, in our DFT code, 3 runs (81 atoms): 18 to 20 s each on 16 vCPUs (AMD EPYC).", "r²SCAN single point, at the higher cutoff and on the finer mesh, in our DFT code, 5 runs (271 atoms): 93 to 134 s each on 16 vCPUs (AMD EPYC).", "relaxations in r²SCAN and then in HSE06, in our DFT code, 3 runs (81 atoms): 79 to 92 s each on 16 vCPUs (AMD EPYC).", "elastic bands in r²SCAN and then in HSE06, with their ends' relaxations, in our DFT code, 2 runs (81 atoms): 708 to 882 s each on 16 vCPUs (AMD EPYC).", "HSE06 single point, in our DFT code (81 atoms): 52 s on 16 vCPUs (AMD EPYC).", "r²SCAN single points that test a closed shell against spin-polarised states, in our DFT code, 2 runs (81 to 271 atoms): 45 to 375 s each on 16 vCPUs (AMD EPYC).", "r²SCAN elastic band with opposite spins free to part, with its single points, in our DFT code (271 atoms): 2,330 s on 16 vCPUs (Intel Xeon).", "r²SCAN and HSE06 single points that test a closed shell against spin-polarised states, in our DFT code (81 atoms): 190 s on 16 vCPUs (AMD EPYC)."]}